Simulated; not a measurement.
{"formula": "YScO3", "space_group": "P6_3cm", "property": "spin–orbit splittings at the band edges", "method": {"name": "r²SCAN with spin–orbit coupling", "program": "dft", "known_error": "In our tests on 11 semiconductors with no atom heavier than tellurium, r²SCAN's split-off energies were typically 5% under the measured ones (in Carrier and Wei, arXiv:cond-mat/0403409), while its gaps are usually too narrow, and its spin splittings have had only one test against measurement (Sakano et al., arXiv:1205.3005)."}, "notes": ["The bands, and so the gap, were made self-consistent with spin–orbit coupling, with no atom moved.", "The remaining notes are on the crystal's structure and ground state.", "The gap in r²SCAN is typically 20 to 30% too narrow, by our tests."], "caution": "The crystal's structure or ground state is in some doubt; see the notes after the results.", "structure": {"cell": {"a": 6.168, "c": 12.178}, "sites": [["Y", "2a", 0, 0, 0], ["Y", "4b", "1/3", "2/3", 0.0382], ["Sc", "6c", 0.3337, 0, 0.2726], ["O", "2a", 0, 0, 0.2979], ["O", "4b", "1/3", "2/3", 0.2532], ["O", "6c", 0.3081, 0, 0.105], ["O", "6c", 0.3588, 0, 0.4392]], "relaxed_in": "r²SCAN", "starting_structure": "a calculated one from the Materials Project"}, "values": {"r²SCAN_gap_without_the_coupling_eV": 3.68, "r²SCAN_gap_with_the_coupling_eV": 3.67, "valence_top_at": "Γ", "conduction_bottom_at": "Γ", "valence_spin_splitting_meV": 0, "valence_spin_splitting_coefficient_α_eV_Å": "under 0.05", "conduction_spin_splitting_meV": 0, "conduction_spin_splitting_coefficient_α_eV_Å": "under 0.05"}, "measured": ["Measured on YScO3 (amorphous): band gap 6.0 eV (film).", "Measured on YScO3 (phase not stated): band gap 5.8 eV (film, co-sputtered on Ge)."], "ground_state": {"method": "r²SCAN", "program": "dft", "energy_above_hull_meV_per_atom": 24, "magnetic_order": "none"}, "notes_on_the_results": {"notes": ["Without the coupling, neither edge is a threefold level that lies clear of the other bands, so no split-off energy is given.", "Spins at the valence edge: the band's two branches lie within 1 meV of each other. Near Γ they have no splitting that is linear in k, or one with a coefficient under 0.05 eV Å.", "Spins at the conduction edge: the band's two branches lie within 1 meV of each other. Near Γ they have no splitting that is linear in k, or one with a coefficient under 0.05 eV Å.", "The remaining notes are on the crystal's structure and ground state.", "Another structure of this formula, one from the Materials Project in space group Pnma, lies 9 meV per atom below the crystal."]}, "run_times": {"this_property": ["r²SCAN+SOC single point with band energies (30 atoms, 32 k-points, with a search for the band edges over many further k-points): 74 s on 16 vCPUs (AMD EPYC)."]}}